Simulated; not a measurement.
{"material": "Pm-3m LuPd(111) on P4/mbm YB₄(100)", "family": "joints between two conductors", "design": {"substrate": "YB4", "film": "LuPd", "fit": 1}, "method": "One abrupt interface between two stoichiometric slabs in vacuum, at 0 K, with the film strained to the substrate. Indices are on the axes of each space group's standard setting. Each crystal was relaxed beforehand in r²SCAN+rVV10 in VASP. The learned potential PET-MAD ranked its faces and endings, and with D3 chose the arrangement, and but for magnetic metals and some other magnets set the film's thinning and inner displacements and each slab's far face, which DFT holds as they are. r²SCAN+rVV10 in our DFT code (PAW, 480 eV, dipole correction) relaxed up to 6 Å on each side of the interface, and the same atoms of each slab alone, for up to three pairs of endings. The values are those of the pair with the highest work of separation less the cost of its two cuts, which is the potential's less what the bare slabs gain in DFT.", "check_against_measurements": {"summary": "The works were compared with published values for 30 pairs. The 6 pairs of solid elements, whose values rest on estimated surface energies, were 0.27 J/m² off (root mean square), but the 24 of a metal on a carbide, nitride or boride, mostly measured as liquid drops and then raised by 28% (the median by which the solid metals' calculated surface energies exceed their liquids' measured surface tensions), were 1.3 J/m² too high on average, and their differences hardly beat predicting none (1.15 against 1.26 J/m²). The work functions of 41 faces, nearly all of elements, were 0.31 eV off, and 0.11 eV too low on average. Works between other compounds, and the distance, are unchecked. About a fifth of the library was added after this comparison: most of its magnets, ordered alloys and semimetals, every crystal of over 24 atoms, and those with Pr, Nd or a noble gas.", "properties": {"work of separation": {"bar": "missed, with an error in a change of 1.18 J/m², against a bar of 0.45 and 1.44 for predicting no change", "least_change_taken_as_resolved": "1.45 J/m²"}, "contact potential": {"bar": "missed, with an error in a change of 0.41 eV, against a bar of 0.30 and 0.82 for predicting no change", "least_change_taken_as_resolved": "0.45 eV"}}}, "known_limit": "Where our DFT code holds a lanthanide's 4f shell in the core, it uses pslibrary's PAW files with an added f projector. That projector was set by agreement with VASP, so a repeat in VASP isn't wholly independent.", "warnings": ["The 4f electrons of Lu are held in the core, as for a trivalent atom, by pslibrary's PAW files with an added f projector that was set by agreement with VASP.", "Nothing tests how far the two crystals would react in time, or whether this interface could be grown. Other faces, endings or oxygen contents can give very different values."], "caution": "Some of these results are doubtful; see the notes after them.", "substrate": {"formula": "YB4", "space_group": "P4/mbm", "lattice_lengths_A": [7.096, 7.096, 4.013], "face": "(100)", "cells_in_the_ending": 1, "outer_planes_before_relaxing": "YB, B at 0.7 Å, B₃ at 1.2 Å, B at 1.6 Å", "on_the_relaxed_bare_face": "each element's outermost atom lies at a depth of 0.0 Å for B and 0.0 Å for Y", "bare_work_function_eV": 3.77}, "film": {"formula": "LuPd", "space_group": "Pm-3m", "lattice_lengths_A": [3.395, 3.395, 3.395], "face": "(111)", "cells_in_the_ending": 1, "outer_planes_before_relaxing": "Lu, Pd at 1.0 Å, Lu at 2.0 Å, Pd at 2.9 Å", "on_the_relaxed_bare_face": "each element's outermost atom lies at a depth of 0.0 Å for Lu and 1.0 Å for Pd", "note": "The lattice lengths are the unstrained crystal's, and the bare levels the strained film's.", "bare_work_function_eV": 2.73}, "fit": "3 cells of LuPd(111) on 2 of YB₄(100), with [11-2] along [001], in 57.0 Å² and 116 atoms; the film is strained by −1.5% and −3.5% in the plane and +3.0% along its normal", "values": {"work_of_separation_J_per_m2": 3.06, "shortest_distance_across_A": 2.18, "contact_potential_eV": -1.04}, "standard_errors": {}, "definitions": {"work_of_separation_J_per_m2": "The energy to part the interface into two relaxed slabs, with the film still strained.", "shortest_distance_across_A": "The shortest distance between an atom of the substrate and one of the film.", "contact_potential_eV": "The film's work function less the substrate's, on the bare faces that join."}, "search": ["the learned potential PET-MAD, with D3's dispersion, relaxed 32 placings of 2 pairs of endings, and has a work of separation of 3.12 J/m² for this one", "YB₄ ends, before relaxing and in one cell of its face, in YB, B at 0.7 Å, B₃ at 1.2 Å, B at 1.6 Å", "LuPd ends, before relaxing and in one cell of its face, in Lu, Pd at 1.0 Å, Lu at 2.0 Å, Pd at 2.9 Å"], "other_endings": ["in the same DFT with LuPd ending in Pd, Lu at 1.0 Å, Pd at 2.0 Å, Lu at 2.9 Å, which ranks 0.45 J/m² behind: contact potential +0.16 eV and work of separation 2.60 J/m², with a bare work function of 3.93 eV for LuPd and Pd–B nearest across (its joined cell's furthest atom, of Lu, moved 0.85 Å)"], "bonding": "shortest distance across 2.18 Å (Pd–B, the film's atom first); contacts within 1.17 times their covalent radii and 0.7 Å of both atoms' shortest: Pd–B 3.5 per nm² at 2.18–2.21 Å, Lu–B 29.8 per nm² at 2.51–3.16 Å, Pd–Y 1.8 per nm² at 3.02 Å, Lu–Y 5.3 per nm² at 3.18–3.76 Å", "structure": {"cell_A": [[-8.027, 0.0, 0.0], [-4.013, -7.096, 0.0], [0.0, 0.0, 40.32]], "symbols": "Y B B B B B B B B Y Y B B B B B B B B Y Y B B B B B B B B Y Y B B B B B B B B Y Y B B B B B B B B Y Y B B B B B B B B Y Y B B B B B B B B Y Y B B B B B B B B Y Pd Lu Pd Lu Pd Lu Pd Lu Pd Lu Pd Lu Pd Lu Pd Lu Pd Lu Pd Lu Pd Lu Pd Lu Pd Lu Pd Lu Pd Lu Pd Lu Pd Lu Pd Lu", "substrate_atoms": 80, "positions_from_the_learned_potential_A": [[-8.03, -5.76, 7.41], [-6.02, -3.98, 7.39], [-6.02, -0.67, 8.19], [-6.02, -2.34, 8.22], [-7.21, -3.57, 8.57], [-4.83, -3.57, 8.57], [-6.02, -4.82, 8.96], [-6.02, -6.5, 9.25], [-6.02, -3.31, 9.86], [-8.03, -1.36, 9.87], [-8.03, -4.82, 10.87], [-6.02, -6.83, 10.94], [-6.02, -2.92, 11.53], [-6.02, -1.24, 11.9], [-4.82, -7.1, 12.17], [-7.22, -7.1, 12.17], [-6.02, -5.85, 12.44], [-6.02, -4.17, 12.78], [-6.02, -0.27, 13.41], [-8.03, -2.25, 13.46], [-8.03, -5.8, 14.42], [-6.02, -3.82, 14.47], [-6.02, -0.62, 15.1], [-6.02, -2.3, 15.44], [-7.22, -3.55, 15.71], [-4.82, -3.55, 15.72], [-6.02, -4.79, 15.98], [-6.01, -6.47, 16.33], [-6.02, -3.28, 16.96], [-8.02, -1.28, 17.01], [-8.04, -4.84, 17.96], [-6.0, -6.85, 17.98], [-6.04, -2.92, 18.66], [-6.03, -1.24, 19.0], [-0.81, -0.01, 19.26], [-3.2, -0.02, 19.21], [-6.02, -5.86, 19.5], [-6.02, -4.2, 19.82], [-6.01, -0.25, 20.55], [-8.01, -2.25, 20.49], [-4.02, -5.76, 7.41], [-10.04, -3.98, 7.39], [-2.01, -0.67, 8.19], [-2.01, -2.34, 8.22], [-3.2, -3.57, 8.57], [-8.85, -3.57, 8.57], [-10.04, -4.82, 8.96], [-10.04, -6.5, 9.25], [-2.01, -3.31, 9.86], [-4.01, -1.36, 9.87], [-4.01, -4.82, 10.87], [-10.03, -6.83, 10.94], [-2.01, -2.92, 11.53], [-2.01, -1.24, 11.9], [-8.84, -7.1, 12.17], [-11.23, -7.1, 12.17], [-10.03, -5.85, 12.44], [-10.03, -4.17, 12.78], [-2.01, -0.27, 13.41], [-4.01, -2.25, 13.46], [-4.01, -5.8, 14.42], [-10.03, -3.82, 14.47], [-2.01, -0.62, 15.1], [-2.01, -2.3, 15.44], [-3.2, -3.55, 15.71], [-8.84, -3.55, 15.71], [-10.03, -4.79, 15.98], [-10.04, -6.47, 16.34], [-2.0, -3.28, 16.96], [-4.01, -1.28, 17.0], [-3.98, -4.84, 17.99], [-10.05, -6.83, 18.01], [-2.01, -2.95, 18.67], [-1.99, -1.26, 18.97], [-4.83, -0.0, 19.24], [-11.23, -7.08, 19.29], [-10.03, -5.83, 19.55], [-10.02, -4.18, 19.94], [-2.01, -0.29, 20.52], [-4.0, -2.27, 20.41], [-3.67, -3.7, 32.93], [-10.39, -6.07, 32.38], [-5.04, -6.06, 31.2], [-3.7, -3.7, 30.24], [-10.4, -6.06, 29.35], [-5.05, -6.06, 28.26], [-3.7, -3.64, 27.44], [-10.66, -5.73, 25.93], [-4.71, -5.46, 24.06], [-9.83, -3.92, 22.97], [-5.81, -0.08, 22.7], [-4.17, -5.68, 21.32], [-7.69, -1.34, 32.93], [-6.37, -3.7, 32.38], [-9.05, -3.7, 31.2], [-7.72, -1.33, 30.24], [-6.38, -3.7, 29.35], [-9.06, -3.7, 28.26], [-7.73, -1.31, 27.17], [-6.14, -3.76, 26.14], [-8.76, -3.67, 25.48], [-7.88, -1.2, 24.09], [-6.96, -3.72, 22.94], [-7.93, -5.7, 21.14], [-7.69, -6.07, 32.93], [-2.36, -1.33, 32.38], [-5.04, -1.33, 31.2], [-7.72, -6.06, 30.24], [-2.37, -1.33, 29.35], [-5.05, -1.33, 28.26], [-7.79, -6.05, 27.22], [-2.38, -1.41, 26.19], [-5.29, -0.99, 25.57], [-7.51, -6.14, 24.33], [-2.26, -0.93, 22.61], [-4.5, -2.54, 23.61]], "relaxed_positions_A": [[-8.03, -5.76, 7.41], [-6.02, -3.98, 7.39], [-6.02, -0.67, 8.19], [-6.02, -2.34, 8.22], [-7.21, -3.57, 8.57], [-4.83, -3.57, 8.57], [-6.02, -4.82, 8.96], [-6.02, -6.5, 9.25], [-6.02, -3.31, 9.86], [-8.03, -1.36, 9.87], [-8.03, -4.82, 10.87], [-6.02, -6.83, 10.94], [-6.02, -2.92, 11.53], [-6.02, -1.24, 11.9], [-4.82, -7.1, 12.17], [-7.22, -7.1, 12.17], [-6.02, -5.85, 12.44], [-6.02, -4.17, 12.78], [-6.02, -0.27, 13.41], [-8.03, -2.25, 13.46], [-8.03, -5.8, 14.42], [-6.02, -3.82, 14.47], [-6.02, -0.62, 15.1], [-6.03, -2.3, 15.43], [-7.21, -3.55, 15.71], [-4.83, -3.55, 15.72], [-6.01, -4.8, 15.98], [-6.01, -6.48, 16.32], [-6.03, -3.27, 16.96], [-8.03, -1.31, 17.04], [-8.04, -4.87, 17.93], [-6.01, -6.85, 18.0], [-6.04, -2.92, 18.66], [-6.03, -1.24, 19.02], [-0.82, -0.01, 19.29], [-3.2, -0.02, 19.24], [-6.03, -5.85, 19.51], [-6.02, -4.2, 19.82], [-6.01, -0.22, 20.58], [-8.02, -2.27, 20.52], [-4.02, -5.76, 7.41], [-10.04, -3.98, 7.39], [-2.01, -0.67, 8.19], [-2.01, -2.34, 8.22], [-3.2, -3.57, 8.57], [-8.85, -3.57, 8.57], [-10.04, -4.82, 8.96], [-10.04, -6.5, 9.25], [-2.01, -3.31, 9.86], [-4.01, -1.36, 9.87], [-4.01, -4.82, 10.87], [-10.03, -6.83, 10.94], [-2.01, -2.92, 11.53], [-2.01, -1.24, 11.9], [-8.84, -7.1, 12.17], [-11.23, -7.1, 12.17], [-10.03, -5.85, 12.44], [-10.03, -4.17, 12.78], [-2.01, -0.27, 13.41], [-4.01, -2.25, 13.46], [-4.01, -5.8, 14.42], [-10.03, -3.82, 14.47], [-2.01, -0.62, 15.1], [-2.01, -2.3, 15.44], [-3.2, -3.55, 15.72], [-8.84, -3.55, 15.71], [-10.03, -4.8, 15.98], [-10.05, -6.48, 16.33], [-2.0, -3.28, 16.96], [-4.02, -1.3, 17.02], [-4.01, -4.88, 17.95], [-10.05, -6.83, 18.02], [-2.0, -2.94, 18.66], [-2.0, -1.26, 18.97], [-4.84, 0.0, 19.27], [-11.23, -7.09, 19.31], [-10.05, -5.82, 19.54], [-10.02, -4.18, 19.92], [-2.03, -0.3, 20.53], [-3.99, -2.28, 20.36], [-3.68, -3.71, 32.98], [-10.39, -6.07, 32.43], [-5.04, -6.07, 31.24], [-3.71, -3.71, 30.28], [-10.4, -6.07, 29.39], [-5.05, -6.07, 28.31], [-3.73, -3.68, 27.58], [-10.61, -5.65, 25.98], [-4.49, -5.16, 24.03], [-9.9, -3.84, 23.06], [-5.9, 0.1, 22.76], [-4.16, -5.69, 21.33], [-7.69, -1.35, 32.98], [-6.38, -3.71, 32.43], [-9.06, -3.71, 31.24], [-7.72, -1.34, 30.28], [-6.39, -3.7, 29.39], [-9.06, -3.71, 28.31], [-7.77, -1.29, 27.23], [-6.08, -3.67, 26.15], [-8.66, -3.66, 25.5], [-7.96, -1.11, 24.1], [-6.95, -3.75, 22.93], [-7.97, -5.67, 21.15], [-7.69, -6.08, 32.98], [-2.37, -1.34, 32.43], [-5.04, -1.34, 31.24], [-7.72, -6.07, 30.28], [-2.38, -1.34, 29.39], [-5.05, -1.34, 28.31], [-7.75, -6.06, 27.27], [-2.47, -1.55, 26.22], [-5.32, -0.92, 25.61], [-7.43, -6.12, 24.37], [-2.26, -0.91, 22.61], [-4.66, -2.28, 23.47]], "largest_force_eV_per_A": 0.012}, "notes_on_the_results": {"warnings": ["The joined cell has rearranged, moving an atom of Lu in LuPd by 2.5 Å, and another search could end elsewhere.", "In the joined cell, through much of the slab of LuPd, some distances between neighbours have changed by about 0.4 Å beyond any strain, so it may no longer have the structure that is named."]}, "run_times": ["structure search with the learned potential PET-MAD and D3 (116 atoms): 369 s on 16 vCPUs (AMD EPYC).", "r²SCAN+rVV10 relaxation of a slab in our DFT code, 4 runs (36 to 116 atoms): 145 to 699 s each on 16 vCPUs (AMD EPYC, Intel Xeon).", "r²SCAN+rVV10 single point of a slab in our DFT code, 4 runs (36 to 116 atoms): 216 to 1,353 s each on 16 vCPUs (Intel Xeon).", "r²SCAN+rVV10 relaxation of a slab in our DFT code (80 atoms): 41 s on 16 vCPUs (AMD EPYC).", "r²SCAN+rVV10 single point of a slab in our DFT code (80 atoms): 51 s on 16 vCPUs (AMD EPYC)."]}